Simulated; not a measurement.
{"formula": "PdS2", "space_group": "C2/m", "property": "orbital make-up of the electronic states", "method": {"name": "r²SCAN+rVV10, with Löwdin's projections of the states", "program": "our DFT code", "known_error": "In our tests on 61 crystals, our DFT code and VASP agreed within 0.05 eV on a centre and 1 point on a share nine times in ten, but another choice of orbitals often changes a share by 10 to 60% of itself, and typically moves a centre by 0.1 eV, or by 0.3 for an early metal's d and 0.7 for a metal's p."}, "notes": ["Our DFT code projects the states on free atoms' orbitals, made orthogonal by Löwdin's method, and our own script averages over energy, so counts and shares are approximate.", "A shell's centre is the mean energy of the middle 80% of its filled states, over all its element's atoms, and its marks are the means around their 10% and 90% points. Its count includes its share of the bonds, so a formally empty shell has one too.", "Energies are from the valence-band top, and states are counted down to −12 eV, or −17 for S 3p. A shell may have gaps between its marks, so its centre is a mean and needn't be a level. Weight in a distant band can pull a mark far out, and the centre too.", "The shares of the highest filled and the lowest empty state are means over any states that are degenerate with them. Those within 0.3 eV can differ, since a flatter band nearby can outweigh that state.", "The rest of the states lies in shells that aren't named, such as most elements' outer s, or in no orbital, as between the atoms. Most metals' empty p shells aren't projected on, so their neighbours' counts and shares take in part of that weight."], "caution": "The crystal's structure or ground state is in some doubt; see the notes after the results.", "structure": {"cell": {"a": 22.375, "b": 3.468, "c": 4.369, "beta": 92.12}, "sites": [["Pd", "2a", 0, 0, 0], ["Pd", "4i", 0.3317, 0, 0.4786], ["S", "4i", 0.1375, 0, 0.8437], ["S", "4i", 0.2013, 0, 0.2077], ["S", "4i", 0.4685, 0, 0.6698]], "relaxed_in": "r²SCAN+rVV10", "starting_structure": "a calculated one from the Alexandria database"}, "values": {"filled_shells": {"Pd 4d": {"electrons_per_atom": 8.9, "centre_eV": -3.26, "lower_mark_eV": -6.0, "upper_mark_eV": -1.7}, "S 3p": {"electrons_per_atom": 4.3, "centre_eV": -4.63, "lower_mark_eV": -7.9, "upper_mark_eV": -1.4}}, "shares_within_0.3_eV_of_the_valence_band_top_percent": {"S 3p": 62, "Pd 4d": 31, "the rest": 7}, "shares_within_0.3_eV_of_the_conduction_band_bottom_percent": {"S 3p": 47, "Pd 4d": 42, "the rest": 11}, "shares_of_the_highest_filled_state_percent": {"S 3p": 67, "Pd 4d": 27, "the rest": 6}, "shares_of_the_lowest_empty_state_percent": {"Pd 4d": 50, "S 3p": 33, "the rest": 16}}, "ground_state": {"method": "r²SCAN+rVV10", "program": "our DFT code", "energy_above_hull_meV_per_atom": 57, "magnetic_order": "none"}, "notes_on_the_results": {"notes": ["The remaining notes are on the crystal's structure and ground state.", "The crystal lies 57 meV per atom above another structure of this formula, a measured one (COD 2310589) in space group Pbca.", "In r²SCAN+rVV10, a gap as narrow as this crystal's is often half the real one, or less."]}, "run_times": {"this_property": ["Our DFT code, r²SCAN+rVV10 single point with density of states (9 atoms, 567 k-points, 3,328-point k-mesh for the density of states): 56 s on 16 vCPUs (AMD EPYC)."]}}